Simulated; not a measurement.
{"material": "amorphous Ge₂₂S₇₈", "nominal_atomic_percent": {"Ge": 22.0, "S": 78.0}, "how_its_cells_were_made": "A learned potential (a NEP) cooled 6 melts of about 100 atoms (starting temperature 1200 K) at 0.7 K/ps, under 0.3 GPa, and another, PET-MAD, annealed them. VASP, in r²SCAN+rVV10 without spin, then relaxed each glass's atoms and volume at 0 K. The melts were cooled under a load, which was chosen to bring six trial glasses near their measured densities. So fast a quench leaves more disorder than a real glass has, and the composition may really crystallise or unmix.", "cell": "Number 5 of 6. One cell's values scatter about the glass's.", "atoms_in_the_cell": {"Ge": 22, "S": 78}, "structure": {"method": "A learned potential's quench, last relaxed in r²SCAN+rVV10 by our DFT code.", "cubic_cell_side_angstrom": 14.294, "positions_angstrom": {"Ge": [[5.26, 7.88, 12.93], [12.37, 0.52, 5.64], [0.35, 2.19, 11.13], [3.0, 11.72, 3.66], [11.83, 12.19, 7.7], [2.05, 11.15, 12.11], [11.1, 9.44, 9.72], [0.7, 11.87, 0.95], [8.81, 3.66, 6.01], [3.72, 3.31, 2.25], [8.7, 11.87, 1.64], [5.16, 5.43, 10.41], [11.59, 2.85, 4.15], [0.11, 9.39, 9.75], [2.77, 6.36, 2.79], [9.84, 6.96, 5.24], [12.22, 2.99, 12.39], [0.17, 0.19, 8.31], [6.82, 2.97, 8.55], [2.24, 13.8, 10.92], [2.76, 0.19, 1.7], [7.53, 9.55, 13.85]], "S": [[14.03, 4.2, 11.86], [4.87, 13.75, 5.65], [3.95, 9.74, 4.13], [0.15, 14.2, 6.13], [2.08, 9.34, 10.77], [9.36, 2.93, 3.97], [3.39, 4.8, 9.17], [9.41, 8.78, 6.45], [2.97, 12.89, 5.58], [10.11, 11.17, 8.72], [2.5, 7.31, 7.14], [3.41, 7.95, 1.34], [6.71, 4.45, 5.8], [11.96, 7.82, 8.39], [1.25, 7.45, 4.05], [10.56, 4.84, 10.22], [12.95, 11.28, 0.24], [8.71, 11.11, 12.71], [5.8, 9.79, 3.21], [7.94, 12.6, 13.95], [7.44, 12.65, 3.34], [0.47, 12.6, 11.59], [0.01, 2.33, 8.93], [12.68, 13.51, 9.26], [0.57, 10.66, 7.94], [5.59, 2.96, 6.68], [2.4, 1.58, 11.72], [8.48, 9.66, 1.56], [11.29, 3.45, 0.06], [7.29, 7.32, 13.65], [1.91, 10.32, 14.17], [8.81, 2.28, 7.76], [11.74, 12.92, 0.51], [9.75, 6.19, 2.11], [1.71, 1.24, 3.35], [10.7, 12.66, 2.26], [12.74, 10.18, 11.01], [5.37, 10.03, 13.51], [3.89, 5.84, 7.43], [13.0, 3.08, 1.26], [1.97, 4.59, 1.71], [7.08, 10.91, 4.37], [12.75, 4.32, 2.83], [6.55, 2.78, 11.84], [9.41, 8.76, 11.01], [3.83, 12.47, 11.72], [10.64, 2.9, 10.81], [7.87, 7.99, 7.63], [10.77, 13.33, 6.12], [6.04, 1.63, 10.21], [2.25, 13.77, 8.71], [8.36, 6.72, 3.57], [11.15, 7.64, 2.36], [9.45, 5.68, 11.8], [10.1, 5.33, 6.74], [4.54, 5.72, 4.01], [5.02, 4.1, 12.24], [13.15, 0.97, 12.29], [6.14, 10.52, 8.68], [4.06, 1.73, 0.71], [5.46, 4.69, 2.46], [3.39, 7.0, 13.78], [4.16, 12.79, 2.1], [13.71, 7.29, 9.38], [7.02, 12.2, 7.87], [12.05, 2.63, 6.33], [10.42, 7.39, 12.21], [1.08, 13.97, 0.35], [0.82, 11.49, 3.16], [5.52, 13.59, 7.58], [6.17, 9.04, 7.24], [5.12, 7.64, 10.71], [12.37, 0.88, 3.45], [13.21, 10.71, 6.73], [1.08, 6.48, 5.85], [7.07, 5.05, 9.34], [11.86, 7.18, 4.26], [3.29, 2.27, 4.18]]}}, "density": {"method": "The volume that VASP's r²SCAN+rVV10 gave after the learned potential's quench.", "known_error": "It was about 4% under the measured density in 32 chalcogenide glasses and films.", "g_per_cm3": 2.33}, "thermal_conductivity": {"method": "Calculated by the harmonic theory of Allen and Feldman, in r²SCAN+rVV10 without spin, by our plane-wave PAW DFT code. That relaxed the cell's atoms again at its volume, to 0.003 eV/Å, and found its force constants by perturbation theory, at 300 eV and Γ. They were interpolated to 4×4×4 wavevectors, with the long-ranged forces of the Born charges. A mode's diffusivity sums its couplings to the others by the heat flux, and we gave that sum's delta function a Gaussian's standard deviation of 0.64 meV, which is four spacings of the lower half of the modes. The modes have Bose–Einstein statistics, and the structure is frozen at every temperature. Anharmonicity, the long free paths of sound waves, any electrons' heat and a film's interfaces are left out.", "known_error": "It usually reads low, and it failed its check on changes. For about 35 chalcogenide glasses and films at room temperature, it gave a median of about 0.75 of the measured value, and 0.6 to 1.15 for eight in ten. Most bulk selenides read about 0.7, as did Ge₂Sb₂Te₅, the best-measured film, while one laboratory's films and two Te-rich glasses mostly read high. It followed the changes among bulk Ge–Ga–Se glasses, but among like tellurides it did worse than assuming none. Other temperatures are unchecked, and many such glasses soften or crystallise below 600 K.", "cautions": ["Some of these results are doubtful; see the notes after them."], "at_300_k_w_per_m_k": 0.153, "along_x_y_and_z_at_300_k_w_per_m_k": [0.132, 0.154, 0.173], "by_temperature_w_per_m_k": {"100 K": 0.124, "150 K": 0.138, "200 K": 0.146, "250 K": 0.15, "300 K": 0.153, "400 K": 0.156, "500 K": 0.157, "600 K": 0.158}, "notes_on_the_results": {"cautions": ["In this cell, some interpolated modes away from Γ are imaginary, and are left out."]}}, "dielectric_response": {"method": "Perturbation theory in r²SCAN+rVV10 by our DFT code, on one shifted k-point, with the ions' part from the harmonic modes at Γ. One soft mode can dominate that part in a cell.", "known_error": "These weren't checked against measurements, and defect levels in a quenched cell's gap can inflate them. In 99 chalcogenide cells the electronic constant was a median 6% above that of a method in VASP, and the static one 9%.", "electronic_dielectric_constant": 4.13, "static_dielectric_constant": 5.07, "mean_born_charges_e": {"Ge": 2.33, "S": -0.66}}, "run_times": ["r²SCAN+rVV10 relaxation, perturbation theory with a field and Allen–Feldman sums in our DFT code (100 atoms): 584 s on 16 vCPUs (AMD EPYC)."]}